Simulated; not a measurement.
{"material": "A free film of tetragonal (P4₂/nmc) ZrO2 with (100) faces, 8 layers of cations thick, at its crystal's own lattice, with 1 × (H2O taken up) on each face of the cell", "series": ["A free film of tetragonal (P4₂/nmc) ZrO2 with (100) faces, 8 layers of cations thick, at its crystal's own lattice, with both faces ended alike. What changes is the ending.", "A free film of a compound in the phase tetragonal (P4₂/nmc) with (100) faces, 8 layers of cations thick, at its crystal's own lattice, with 1 × (H2O taken up) on each face of the cell. What changes is the compound.", "A free film of ZrO2 with faces that come from the fluorite cube's {110}, 8 layers of cations thick, at its crystal's own lattice, with 1 × (H2O taken up) on each face of the cell. What changes is the phase and its face.", "A free film of tetragonal (P4₂/nmc) ZrO2 with (100) faces, 8 layers of cations thick, at its crystal's own lattice, with n × (H2O taken up) on each face of the cell. What changes is the number n."], "method": "Plane-wave PAW DFT in VASP 6.6.1, with static nuclei and a 600 eV cutoff, on a neutral periodic film of Zr16O34H4 with 14 Å of vacuum and a dipole correction. It was cut from the crystal's r²SCAN+rVV10 structure (indexed on a cell of 3.595, 3.595 and 5.204 Å at 90.0°, 90.0° and 90.0°), with a face of 5.204 × 7.189 Å at 90.0°. Energies are on a 2×1 k-mesh that is shifted off Γ. Levels are on a 2×2 one with Γ, which can miss a band's edge, and so are HSE06's energies, as differences from r²SCAN+rVV10's. One-shot HSE06 is HSE06's energy and levels on r²SCAN+rVV10's orbitals, without self-consistency. There is no vibrational energy, substrate or electrode. The learned potential PET-MAD, with an electrostatic term of ours, relaxed 453 arrangements of a face on 1 cut of the crystal, with the inside held, and then 48 whole films. It also relaxed 7 starts made from the forms that like films take at another thickness or strain, in a smaller cell or in a like compound. With steps from PET-MAD, r²SCAN+rVV10 relaxed 6 structures, and this is the lowest that keeps the phase. The others ended +0.00, +0.07, -0.16, -0.19 and -0.20 eV from it. No larger cell was searched, and no other phase unless this film or a like one fell into it. Every atom was free, with no symmetry. The other functionals' values are single points on that structure and on its crystal's. By our own marks, a film keeps its phase if at most a twentieth of its middle layers' bonds break, as few are new, and as vectors they lie within 0.3 Å of the crystal's on average, and keep 40% of the differences between their lengths. A bond that moves by over 1.2 Å counts as broken.", "known_errors": ["r²SCAN+rVV10's adsorption energies of water, with no vibrations, against 10 heats measured on oxides' powders: 39% off on average (our mark is 25%), and 10 are too large in size; the changes between them are 59% off (mark 50%), and 26 of 33 go the right way. This missed our marks.", "r²SCAN+rVV10's adsorption energies of water and ammonia, with no vibrations, against 6 from thermal desorption off single faces of TiO2 and MgO: 24% off on average (our mark is 25%), and 5 are too large in size; the changes between them are 40% off (mark 50%), and 6 of 6 go the right way. This met our marks.", "r²SCAN+rVV10's surface energies with water, against 7 measured on powders: 62% off on average (our mark is 25%), and 0 are too large in size; the changes between them are 92% off (mark 50%), and 13 of 17 go the right way. This missed our marks.", "The crystals' ionisation energies in HSE06, one-shot or self-consistent, against 9 from photoemission on oxides and GaN: 7% off on average (our mark is 10%), and 3 are too large in size; the changes between them are 71% off (mark 50%), and 24 of 27 go the right way. This missed our marks.", "A search with twice the effort, from another seed, found a lower form, by over 0.02 J/m², in 3 of 34 films with an ending or moved ions that keep their phase. The largest gain was 0.09 J/m², or 8% of their mean surface energy.", "The records give the forms so found, but a film with no such start may have missed as much.", "With hydrogen on the faces, the levels depend on which of several nearly tied arrangements is lowest. In 33 of our first 94 watered films with several forms, those within 0.1 eV of each other differed by over 0.5 eV in the vacuum's step, and by up to 1.9 eV, or 30% of an ionisation energy.", "In PBEsol, Quantum ESPRESSO's energies for each area differ from VASP's by 1.1% on average, in 82 of our bare films.", "On average over the 319 of our bare ZrO2 films that had both, one-shot HSE06 differs from self-consistent HSE06 by 0.2% in the energy for each area, +0.05 eV (+0.6%) in the ionisation energy and +0.12 eV (+2.4%) in the gap."], "doubts": ["Some of these results are doubtful; see the notes after them."], "thickness_at_the_crystal's_density_nm": 1.44, "r²SCAN+rVV10_phase": "Of the 96 bonds that its middle has as cut, it has broken 2, and it has made 0 new. As vectors they lie 0.18 Å from the crystal's, and have 98% of the differences between their lengths. The coordination there is 6.5. So it keeps its phase. It is only metastable, as another film that was found lies 0.20 eV a cell (12 meV per cation) lower in r²SCAN+rVV10, at the same lattice. Of the 96 bonds that that one's middle has as cut, it has broken 6, and it has made 0 new. As vectors they lie 0.42 Å from the crystal's, and have 29% of the differences between their lengths. The coordination there is 6.5. So it has left its phase, as it was cut. Of the compound's crystals that we calculated, each turned and strained to fit, the nearest to its middle is tetragonal (P4₂/nmc), with the atoms a root-mean-square 0.25 Å off, and the next is cubic P-43m (the rhombohedral R3m phase before any strain), at 0.29 Å. That is no close fit.", "energies": {"about": "The film's energy over that of its crystal and the gases, for the area of its two faces, so it's their mean. The cell takes up 2 H2O, as free molecules at 0 K.", "surface_energy_J_per_m2": {"r²SCAN+rVV10": 0.941, "r²SCAN": 0.753, "PBEsol": 0.681, "LDA": 0.763, "one-shot HSE06": 0.678, "spread_as_percent_of_the_main_value": 28}, "the_compound's_usual_phase": "monoclinic (P2₁/c)", "the_film's_energy_over_that_phase's_crystal_and_the_gases_meV_per_cation": {"r²SCAN+rVV10": 335.6, "r²SCAN": 299.7, "PBEsol": 277.6, "LDA": 277.5, "one-shot HSE06": 294.5}, "its_own_crystal's_part_of_that_meV_per_cation": {"r²SCAN+rVV10": 60.9, "r²SCAN": 79.8, "PBEsol": 78.7, "LDA": 54.7, "one-shot HSE06": 96.6}, "coverage": "2.67 × (H2O taken up) per nm²", "energy_of_the_change_from_the_bare_film_eV": {"for": "each (H2O taken up)", "r²SCAN+rVV10": -1.497, "r²SCAN": -1.304, "PBEsol": -1.196, "LDA": -1.63, "one-shot HSE06": -1.137, "methods_agree_on_the_sign": "yes"}}, "r²SCAN+rVV10_stress": {"about": "The film's stress beyond its crystal's, as the mean of its two faces. It's positive where a face would shrink, and x is along the cell's first axis.", "surface_stress_N_per_m": {"xx": -1.67, "yy": 2.03, "xy": 0.0}}, "levels_eV": {"the_top's_vacuum_over_the_bottom's": {"r²SCAN+rVV10": -0.01, "r²SCAN": -0.01, "PBEsol": -0.01, "LDA": -0.01}, "about_the_edges": "Against the vacuum beside each face. The film's own edges are its last filled and first empty levels, wherever in the film they lie. The crystal's edges are those of the bulk, placed by the mean potential at the middle layers' cations, so they leave out surface states and confinement.", "the_film's_own_edges": {"r²SCAN+rVV10": {"top": {"ionisation_energy": 6.63, "electron_affinity": 2.16}, "bottom": {"ionisation_energy": 6.64, "electron_affinity": 2.18}, "gap": 4.47}, "one-shot HSE06": {"top": {"ionisation_energy": 7.41, "electron_affinity": 1.68}, "bottom": {"ionisation_energy": 7.42, "electron_affinity": 1.7}, "gap": 5.72}}, "the_crystal's_edges": {"r²SCAN+rVV10": {"top": {"ionisation_energy": 6.75, "electron_affinity": 2.17}, "bottom": {"ionisation_energy": 6.76, "electron_affinity": 2.18}, "gap": 4.58}, "one-shot HSE06": {"top": {"ionisation_energy": 7.47, "electron_affinity": 1.68}, "bottom": {"ionisation_energy": 7.48, "electron_affinity": 1.69}, "gap": 5.79}}}, "r²SCAN+rVV10_structure": {"about": "Coordinations are Hoppe's effective ones, with their weighted bond lengths. An anion's charge is Bader's, with its hydrogens'. A face's anions are those down to 1.2 Å under its outer layer of cations.", "space_group_within_0.05_A": "P1", "its_cut_leaves_two_like_faces": true, "the_crystal": {"coordination": 6.7, "bond_A": 2.156, "bader_charge_e": 2.69, "anions": ["8 O on 4 cations at 2.23 Å, -1.34 e"]}, "layers_of_cations_from_the_top": {"coordination": [5.8, 6.9, 6.4, 6.6, 6.5, 6.4, 6.9, 5.8], "bond_A": [2.097, 2.168, 2.145, 2.153, 2.151, 2.142, 2.168, 2.097], "bader_charge_e": [2.64, 2.69, 2.68, 2.69, 2.69, 2.68, 2.69, 2.64]}, "spacings_between_them_A": [1.443, 2.067, 1.628, 1.963, 1.631, 2.068, 1.443], "their_changes_from_the_crystal's_percent": [-19.7, 15.0, -9.4, 9.2, -9.3, 15.0, -19.7], "each_face's_anions_and_any_foreign_ones_inside": {"top": ["3 O on 3 cations at 2.11 Å, -1.31 e", "1 OH on 1 cation at 2.03 Å, -0.68 e", "1 OH on 2 cations at 2.20 Å, -0.71 e"], "bottom": ["3 O on 3 cations at 2.11 Å, -1.31 e", "1 OH on 1 cation at 2.03 Å, -0.68 e", "1 OH on 2 cations at 2.20 Å, -0.70 e"]}, "cell_A": [[5.204, 0.0, 0.0], [0.0, 7.189, 0.0], [0.0, 0.0, 31.1]], "fractional_positions": {"H": "0.8419 0.7870 0.7757; 0.7381 0.5048 0.7323; 0.7637 0.7551 0.2678; 0.6585 0.0367 0.2243", "O": "0.9336 0.6992 0.7582; 0.7361 0.4227 0.7073; 0.3058 0.0122 0.7065; 0.8261 0.0122 0.7022; 0.2422 0.5072 0.6980; 0.8347 0.7303 0.6496; 0.3443 0.7662 0.6441; 0.3437 0.2410 0.6432; 0.8391 0.2552 0.6415; 0.2240 0.5010 0.5895; 0.7100 0.9859 0.5892; 0.7210 0.5074 0.5868; 0.2002 0.0013 0.5815; 0.3063 0.7451 0.5301; 0.8058 0.2461 0.5287; 0.8059 0.7516 0.5286; 0.3103 0.2556 0.5283; 0.6925 0.0014 0.4715; 0.1958 0.9955 0.4715; 0.6939 0.4962 0.4712; 0.1860 0.5057 0.4702; 0.3006 0.2494 0.4185; 0.7799 0.7572 0.4132; 0.7917 0.2353 0.4107; 0.2767 0.7536 0.4104; 0.6617 0.5048 0.3585; 0.1582 0.4914 0.3571; 0.1547 0.0168 0.3553; 0.6652 0.9810 0.3505; 0.2592 0.7571 0.3020; 0.6748 0.2623 0.2976; 0.1951 0.2638 0.2934; 0.7654 0.6731 0.2928; 0.5664 0.9490 0.2418", "Zr": "0.0810 0.7786 0.7006; 0.0725 0.2480 0.6931; 0.5750 0.0019 0.6530; 0.5336 0.5041 0.6478; 0.0156 0.7499 0.5855; 0.0239 0.2528 0.5823; 0.5055 0.9981 0.5320; 0.5114 0.5021 0.5311; 0.9882 0.7541 0.4693; 0.9945 0.2465 0.4676; 0.4730 0.5033 0.4173; 0.4883 0.9998 0.4147; 0.9674 0.7550 0.3523; 0.9257 0.2527 0.3468; 0.4287 0.4987 0.3069; 0.4194 0.0292 0.2994"}}, "notes_on_the_results": {"doubts": ["No barrier towards the lower film was calculated, so this one may only rest on a shoulder on the way there.", "The bare film leaves this phase, so the energy of the change from it includes that, and is only rough. "]}, "run_times": ["a crystal's r²SCAN+rVV10 relaxation in VASP, with steps from PET-MAD, 10 runs (12 to 24 atoms): 274 to 1,537 s each on 16 vCPUs (AMD EPYC, Intel Xeon).", "a search of the faces with the learned potential PET-MAD, 5 runs (48 to 54 atoms): 190 to 466 s each on 16 vCPUs (AMD EPYC, Intel Xeon).", "a film's r²SCAN+rVV10 relaxation in VASP, with steps from PET-MAD, 16 runs (48 to 54 atoms): 285 to 2,257 s each on 16 vCPUs (AMD EPYC, Intel Xeon).", "relaxations with the learned potential PET-MAD, 5 runs (48 to 54 atoms): 44 to 116 s each on 8 vCPUs (AMD EPYC, Intel Xeon).", "a film's single points in VASP, in r²SCAN+rVV10, r²SCAN, PBEsol and the LDA, with Bader's charges by critic2, 2 runs (48 to 54 atoms): 654 to 867 s each on 16 vCPUs (AMD EPYC).", "a film's one-shot HSE06 single point in VASP, after one in r²SCAN+rVV10, 2 runs (48 to 54 atoms): 587 to 899 s each on 16 vCPUs (Intel Xeon).", "a crystal's single points in VASP, in r²SCAN+rVV10, r²SCAN, PBEsol and the LDA, with Bader's charges by critic2 (12 atoms): 193 s on 8 vCPUs (AMD EPYC).", "a crystal's one-shot HSE06 single point in VASP, after one in r²SCAN+rVV10, 3 runs (12 atoms): 183 to 250 s each on 8 vCPUs (AMD EPYC).", "a crystal's single points in VASP, in r²SCAN+rVV10, r²SCAN, PBEsol and the LDA, with Bader's charges by critic2, 2 runs (12 atoms): 155 to 179 s each on 16 vCPUs (AMD EPYC).", "a film's HSE06 single point in VASP, after one in r²SCAN+rVV10 (48 atoms): 3,158 s on 32 vCPUs (AMD EPYC).", "a crystal's HSE06 single point in VASP, after one in r²SCAN+rVV10 (12 atoms): 925 s on 32 vCPUs (AMD EPYC).", "a crystal's r²SCAN+rVV10 relaxation in VASP, with steps from PET-MAD, 2 runs (12 atoms): 330 to 446 s each on 8 vCPUs (Intel Xeon).", "a molecule's r²SCAN+rVV10 relaxation in VASP, and its single points in the other functionals (3 atoms): 457 s on 16 vCPUs (AMD EPYC)."]}